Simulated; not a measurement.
{"formula": "Cu4AgAu3", "space_group": "I4/mmm", "property": "plasma frequency and Fermi velocity", "method": {"name": "r²SCAN", "program": "The DFT code and BoltzTraP2 26.3.1", "known_error": "In our tests on 28 metals, its plasma frequencies missed the measured ones by 13% in the median and were mostly too high, most of all in the magnets Fe and FeSn, at 1.7 and 2.6 times the measured."}, "notes": ["BoltzTraP2 interpolated the bands from 525 irreducible k-points. The sums over the Fermi surface are at 300 K, without spin–orbit coupling. The plasma frequency is Drude's, unscreened. All electrons are taken to have one mean free path λ, which isn't calculated. Correlations that make electrons heavier are left out."], "values": {"plasma_frequency_eV": 8.09, "rms_fermi_velocity_1e5_m_per_s": 11.4, "resistivity_times_mean_free_path_1e-16_ohm_m2": 8.85}, "structure": {"cell": {"a": 4.045, "c": 14.166}, "sites": [["Cu", "8g", 0, 0.5, 0.1251], ["Ag", "2a", 0, 0, 0], ["Au", "2b", 0, 0, 0.5], ["Au", "4e", 0, 0, 0.2497]], "relaxed_in": "r²SCAN", "starting_structure": "a calculated one from the Alexandria database"}, "ground_state": {"method": "r²SCAN", "program": "dft", "energy_above_hull_meV_per_atom": 32, "magnetic_order": "none"}, "notes_on_the_results": {"notes": ["On their own k-mesh, these sums have 0.28 states per eV and atom at the Fermi level.", "The resistivity times λ is 8.75 × 10⁻¹⁶ Ω m² in the ab plane and 9.05 along c, with a harmonic mean of 8.85."]}, "run_times": {"this_property": ["r²SCAN single point with band energies, 2 runs (8 atoms, 400 k-points): 18 s (bands at 87 k-points) and 18 s (bands at 161 k-points) on 4 vCPUs (AMD EPYC).", "r²SCAN single point with band energies, 3 runs (8 atoms, 400 k-points): from 15 s (bands at 525 k-points) to 17 s (bands at 320 k-points) on 16 vCPUs (AMD EPYC), summing to 49 s.", "BoltzTraP2, band interpolation and Boltzmann transport, 3 runs (8 atoms, 6 bands): from 10 s (87 irreducible k-points) to 12 s (525 irreducible k-points) on 4 vCPUs (AMD EPYC), summing to 34 s.", "Together these used 18 vCPU-minutes."]}}